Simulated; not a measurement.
{"formula": "Li2PaTi2S6", "space_group": "C2/m", "property": "orbital make-up of the electronic states", "method": {"name": "r²SCAN, with Löwdin's projections of the states", "program": "our DFT code", "known_error": "In our tests on 61 crystals, our DFT code and VASP agreed within 0.05 eV on a centre and 1 point on a share nine times in ten, but another choice of orbitals often changes a share by 10 to 60% of itself, and typically moves a centre by 0.1 eV, or by 0.3 for an early metal's d and 0.7 for a metal's p."}, "notes": ["Our DFT code projects the states on free atoms' orbitals, made orthogonal by Löwdin's method, and our own script averages over energy, so counts and shares are approximate.", "A shell's centre is the mean energy of the middle 80% of its filled states, over all its element's atoms, and its marks are the means around their 10% and 90% points. Its count includes its share of the bonds, so a formally empty shell has one too.", "Energies are from the Fermi level, and states are counted down to −12 eV, or −17 for Pa 6d, Ti 3d and S 3p. A shell may have gaps between its marks, so its centre is a mean and needn't be a level. Weight in a distant band can pull a mark far out, and the centre too.", "In reality the 5f states of Pa are much changed by spin–orbit coupling and by correlation, which are left out, so their figures are only a rough guide.", "Densities of states are of both spins, and are converged to about 5%, except beside narrow peaks and in dips. Those at the Fermi level are averaged over about 0.1 eV, so beside a steep edge they take in its tail.", "The rest of the states lies in shells that aren't named, such as most elements' outer s, or in no orbital, as between the atoms. Most metals' empty p shells aren't projected on, so their neighbours' counts and shares take in part of that weight.", "The d shell of Pa is wide enough to take in part of the neighbours' states, so its weight in the filled states and at the Fermi level can be too high.", "The remaining notes are on the crystal's structure and ground state.", "Few compounds of Pa have been made, so a missing competing phase is likelier than usual.", "A partly filled 5f shell has several states in r²SCAN, and a calculation can end in one that is up to 0.1 eV per atom above the lowest, with another gap and another ranking of the magnetic orders.", "r²SCAN puts the filled 5f levels of protactinium too high and the empty ones too low, which can close a gap.", "Without a U, r²SCAN can turn an insulating sulfide or selenide with moments into a metal, as r²SCAN did GaV₄S₈ in our tests, though most such metals had no gap in HSE06 either.", "r²SCAN can give a metal moments that are too large, or that the real one lacks, and can choose the wrong order."], "caution": "The crystal's structure or ground state is in some doubt; see the notes after the results.", "structure": {"cell": {"a": 6.302, "b": 10.997, "c": 6.534, "beta": 108.95}, "sites": [["Li", "4g", 0, 0.1691, 0], ["Pa", "2c", 0, 0, 0.5], ["Ti", "4h", 0, 0.3356, 0.5], ["S", "4i", 0.2684, 0, 0.2614], ["S", "8j", 0.2498, 0.3235, 0.2642]], "relaxed_in": "r²SCAN", "starting_structure": "a calculated one from the Alexandria database"}, "values": {"filled_shells": {"Pa 6d": {"electrons_per_atom": 2.8, "centre_eV": null, "lower_mark_eV": null, "upper_mark_eV": -2.7}, "Pa 5f": {"electrons_per_atom": 1.7, "centre_eV": -2.28, "lower_mark_eV": -4.3, "upper_mark_eV": -0.3}, "Ti 3d": {"electrons_per_atom": 2.7, "centre_eV": -2.62, "lower_mark_eV": null, "upper_mark_eV": -0.3}, "S 3p": {"electrons_per_atom": 4.7, "centre_eV": -3.83, "lower_mark_eV": -5.3, "upper_mark_eV": -2.5}}, "states_at_the_fermi_level_per_eV_per_atom": 0.2, "mean_states_per_eV_per_atom_in_ranges_from_the_fermi_level": {"−1.5 to 0 eV": 0.18, "−0.3 to 0 eV": 0.25, "0 to 0.3 eV": 0.39, "0 to 1.5 eV": 1.07}, "shares_at_the_fermi_level_percent": {"Ti 3d": 63, "Pa 5f": 22, "S 3p": 10, "Pa 6d": 2, "the rest": 2}, "states_at_the_fermi_level_per_eV_per_atom_of_its_element": {"Pa 6d": 0.047, "Pa 5f": 0.48, "Ti 3d": 0.7, "S 3p": 0.038}}, "ground_state": {"method": "r²SCAN", "program": "our DFT code", "energy_above_hull_meV_per_atom": 32, "magnetic_order": "antiferromagnetic", "kind_of_order_is_decided_in_this_method": false}, "notes_on_the_results": {"notes": ["Part of Pa 6d lies far down, among the s bands, which pull its lower mark down to −13.7 eV, and can pull its centre too, which comes out at −6.11 eV, so neither is given as a value.", "Part of Ti 3d lies far down, among the s bands, which pull its lower mark down to −6.9 eV, so that isn't given as a value.", "Within 1.5 eV of the Fermi level the density of states, per eV and atom and averaged over about 0.1 eV, is highest (2.01) at +1.05 eV. Unaveraged, it is under 0.002, as in a gap or a very light band, from about −2.02 to −0.57 eV.", "The remaining notes are on the crystal's structure and ground state.", "The ground state's moments on protactinium are the spins alone, without the orbital moments that spin–orbit coupling brings. The real moments on protactinium, and their order, may be quite different, or they may vanish.", "The magnetic order is undecided, since the lowest states are too close to rank with confidence."]}, "run_times": {"this_property": ["Our DFT code, r²SCAN single point with density of states (22 atoms, 147 k-points, 864-point k-mesh for the density of states, spin-polarised): 2.6 min on 16 vCPUs (Intel Xeon)."]}}